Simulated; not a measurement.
{"formula": "BaMoO4", "space_group": "P2_1/m", "property": "point defect", "of": {"defect": "K on Ba's site"}, "method": {"name": "r²SCAN supercell at one k-point, searched from several starting structures in PBEsol, corrected for its size, and set against HSE06's band edges", "program": "VASP 6.6.1, with our DFT code for the band edges and the permittivity, and pydefect 0.10.1 for the correction", "known_error": "Twenty-four acceptors' levels were 0.26 eV from measured ones on average, and mostly too deep; formation energies were 0.5 eV off for Schottky and Frenkel pairs, nearly all in halides, and a like calculation of neutral oxygen vacancies was 0.8 eV off."}, "notes": ["Charges from +1 to −1 were calculated, in a supercell of 48 atoms whose images lie 9.5 Å apart. There, at one mean-value k-point, away from Γ, VASP relaxed eight defect structures with PBEsol, and then, with r²SCAN, the best at each charge that the defect held. A relaxation stops, often at its first step in the second functional, once it is predicted to gain under 4 meV more in the first or 8 meV in the second, and that gain is counted. One that runs out of steps may have up to 50 meV left. The size correction (after Kumagai and Oba) uses a static permittivity of 7.8 to 12.2 by axis.", "Only the nearest neighbours are listed, so longer bonds may be left out.", "The remaining notes are on the crystal's structure and ground state.", "In a wide-gap oxide of Ti, V, Nb, Ta, Mo or W, the gap in r²SCAN is typically 0 to 15% below the measured edge of absorption, by our tests."], "caution": "Some of these results are doubtful; see the notes after them.", "values": {"stable_charges": null, "transition_levels": null, "formation_energy_with_fermi_level_at_valence_band_top_eV": null, "formation_energy_with_fermi_level_in_mid_gap_eV": null}, "structure": {"cell": {"a": 4.746, "b": 5.871, "c": 7.492, "beta": 98.77}, "sites": [["Ba", "2e", 0.1579, 0.25, 0.3157], ["Mo", "2e", 0.4341, 0.25, 0.789], ["O", "2e", 0.3615, 0.25, 0.012], ["O", "2e", 0.8044, 0.25, 0.7893], ["O", "4f", 0.3055, 0.0088, 0.6559]], "relaxed_in": "r²SCAN", "starting_structure": "a calculated one from the Alexandria database"}, "ground_state": {"method": "r²SCAN", "program": "our DFT code", "energy_above_hull_meV_per_atom": 55, "magnetic_order": "none"}, "notes_on_the_results": {"notes": ["The band edges are HSE06's, by our DFT code, 5.6 eV apart. Aligned by the mean electrostatic potential, HSE06's valence-band top lies 0.72 eV below r²SCAN's, and its conduction-band bottom 0.38 eV above r²SCAN's, whose gap is 4.50 eV with the supercell's settings. Unless it is said below, a deep level stays put while those edges move, so its depth changes by that edge's shift.", "The defect's levels aren't settled, since at a charge of +1 the whole cell rearranged. Started from the same rearrangement, the perfect supercell gains nothing that matters in PBEsol, so the rearrangement is the defect's own, and reaches too far for this cell.", "The study goes on without counting those runs of the defect, so none of the numbers below is settled. As the Fermi level rises through the gap, the defect's charge goes from 0 to −1. (0/−1) lies 1.20 eV above the valence-band top and 4.40 eV below the conduction-band bottom: its hole traps itself on a single O (one with 1 Ba and 1 Mo neighbours). That comes from the closed shell's own orbital, counted from the band edge, which avoids the self-interaction that spreads such a carrier. This level moves with that edge, so HSE06's shift is no part of its depth.", "At a charge of −1, it has 9 O at 2.66 to 3.19 Å, where Ba had 9 O at 2.60 to 3.05 Å. At a charge of 0 the defect has the trapped hole. 61% of its orbital is on one O, with 24% in all on two more O nearby. The first O's bond to Mo, of 1.76 Å, lengthens by 0.11 Å, and its bond to Ba, of 2.62 Å, lengthens by 0.03 Å.", "Formation energy, not settled: 0.32 eV with the Fermi level in mid-gap (1.93 eV at the valence-band top and −2.48 eV at the conduction-band bottom), under the conditions of growth that favour the defect most, with chemical potentials, counted from the elements at 0 K, of −3.43 eV for K and −6.74 eV for Ba, in equilibrium with O₂ gas at 1000 K and 1 bar and solid K₂Mo₂O₇ from the Materials Project. Where the energy is below zero, the defect would form until it had moved the Fermi level.", "At a charge of 0 the defect can capture an electron from the conduction-band bottom, which frees 4.40 eV. Its luminescence isn't settled, since its levels aren't, so these numbers are only for information. The atoms then move, by 5.9 amu^½ Å in mass-weighted distance, and give 1.26 eV to phonons, so the emission peaks at 3.14 eV. Of that relaxation, 0.41 eV is the correction for the cell's size, mostly for the ions' polarisation beyond it. The motion and its forces are only those within the cell. By the forces that set off that motion, the phonons' mean energy is 61 meV, and so the Huang–Rhys factor is 21. That makes the band 0.65 eV wide at half its height in the cold, and 0.72 eV at 300 K. The two states' parabolas cross 2.0 eV up, which is the classical barrier to capture without light. Any error in HSE06's gap passes into these energies.", "At a charge of +1 at least one starting structure didn't settle, or rearranged the whole cell, and is left out.", "These further numbers aren't settled. A state at a charge of +1 isn't counted, since the whole cell rearranged. If it is counted, then by r²SCAN's own states, at +1, 0 and −1, without the trapped one, (+1/−1) lies 1.28 eV above the valence-band top.", "The remaining notes are on the crystal's structure and ground state.", "The crystal lies 55 meV per atom above another structure of this formula, a measured one (COD 2300459) in space group I4_1/a."]}, "run_times": {"this_property": ["Our DFT code, r²SCAN single point (12 atoms, 40 k-points): 5 s on 4 vCPUs (AMD EPYC).", "Our DFT code, HSE06 single point with band energies (12 atoms, 30 k-points, bands at 9 k-points): 47 s on 16 vCPUs (AMD EPYC).", "Our DFT code, r²SCAN single point with band energies (12 atoms, 90 k-points, bands at 4 k-points): 6 s on 4 vCPUs (AMD EPYC).", "Our DFT code, r²SCAN DFPT Γ-point phonons, permittivity and Born charges with their ground state (12 atoms, 40 k-points, further k-points of its own for the field's response): 26 s on 16 vCPUs (Intel Xeon).", "pydefect, finite-size charge corrections, 20 runs: 2 to 3 s each on 4 vCPUs (AMD EPYC), summing to 42 s.", "Its runs, timed or not, include those on the perfect crystal, and any on an element, but not those behind its hull of competing phases."]}}